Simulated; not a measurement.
{"formula": "CsKBr2F2", "space_group": "I4mm", "property": "refractive index and optical absorption", "method": {"name": "r²SCAN+rVV10 by independent particles, moved to HSE06's gap, without excitons, local fields, phonons or spin–orbit coupling", "program": "dft", "known_error": "In our tests on 54 crystals with direct gaps over 1.2 eV, it missed the refractive index measured below the gap by 3% on average, while Abbe numbers were about a quarter too high, and absorption near the edge was often only half the measured."}, "notes": ["Local fields, which are strong in a molecule or a molecular ion, would lower the index most along its bonds, and can halve the birefringence.", "The onsets share the error of HSE06's gap. In our tests on 150 semiconductors to which it gave 1 to 4 eV, HSE06 missed the measured gap by 0.3 eV on average, and was up to about 1 eV too narrow in ionic ones.", "Coordinates of k are in the reciprocal axes of the conventional cell.", "The remaining notes are on the crystal's structure and ground state.", "The gap of a halide in r²SCAN+rVV10 is typically 25 to 35% too narrow, by our tests."], "caution": "Some of these results are doubtful; see the notes after them.", "structure": {"cell": {"a": 4.025, "c": 19.864}, "sites": [["Cs", "2a", 0, 0, 0], ["K", "2a", 0, 0, 0.3446], ["Br", "2a", 0, 0, 0.6166], ["Br", "2a", 0, 0, 0.7365], ["F", "2a", 0, 0, 0.4711], ["F", "2a", 0, 0, 0.8513]], "relaxed_in": "r²SCAN+rVV10", "starting_structure": "a calculated one from the Open Quantum Materials Database"}, "values": {"refractive_index_at_long_wavelengths": 1.73, "electronic_permittivity": 3.05, "refractive_index_at_589_nm": 1.77, "refractive_index_at_589_nm_by_polarisation": {"across c": 1.56, "along c": 2.2}, "birefringence_at_long_wavelengths": 0.543, "birefringence_at_589_nm": 0.639, "abbe_number": 21, "onset_of_direct_absorption_at_1_per_μm_eV": 4.46, "onset_above_band_gap_eV": 0.95, "onset_of_direct_absorption_at_10_per_μm_eV": 4.66, "direct_absorption_at_589_nm_per_μm": 0, "efficiency_of_an_ideal_solar_cell_0.5_μm_thick_by_direct_absorption_percent": 0.2}, "ground_state": {"method": "r²SCAN+rVV10", "program": "dft", "energy_above_hull_meV_per_atom": 35, "magnetic_order": "none"}, "notes_on_the_results": {"notes": ["Every transition is moved up by 0.99 eV, which makes the least direct gap 3.61 eV, as in HSE06. The band gap in HSE06 is 3.51 eV, and without phonons nothing is absorbed between the two.", "The transition across r²SCAN+rVV10's least direct gap, at the zone-boundary point k = (0, 0, 1), is weak: its Kane energy 2|p|²/m is 0.04 eV, as a mean over polarisations (0.07 across c and 0.00 along c). That is summed over the 2 transitions within about 0.03 eV of the lowest. The first transition at that point whose mean Kane energy is 1 eV or more lies 0.99 eV higher.", "Direct absorption that is under 1 per μm, but can still matter in a thick piece, begins at the least direct gap of 3.61 eV.", "Some polarisation reaches 1 per μm at 4.21 eV, and at 4.50 eV all of them do, a spread of 0.28 eV. By axis, it is first reached at 4.50 eV across c and 4.21 eV along c.", "Up to 11 eV, the mean ε₂, smoothed by 0.1 eV, has 5 peaks, of which the lowest in energy and the most prominent are 10 at 5.0 eV, 5.7 at 5.9 eV, 2.0 at 8.5 eV and 3.1 at 10.7 eV.", "The mean indices, the absorption, its onsets and the efficiency are from n and k averaged over the three principal polarisations, whose permittivities are the eigenvalues of the complex tensor. The electronic permittivity is the mean of those eigenvalues in the static limit, and so needn't be the mean index squared.", "At photon energies where a polarisation has a negative ε₁ and an ε₂ under 0.05, it reflects light and hardly absorbs it, so its k counts as zero in the absorption, the onsets and the efficiency.", "Spin–orbit coupling, which is left out, narrows the band gap by 0.07 eV, and may move the onsets by as much."]}, "run_times": {"this_property": ["HSE06 single point with band energies (6 atoms, 64 k-points, bands at 2 k-points): 12 s on 16 vCPUs (Intel Xeon).", "r²SCAN+rVV10 single point with independent-particle optics (6 atoms, 100 k-points, 50-point k-mesh for the optics, 53 bands, k·p interpolation between the k-points): 10 s on 4 vCPUs (AMD EPYC).", "r²SCAN+rVV10 single point with independent-particle optics (6 atoms, 100 k-points, 1 k-point for the optics, 14 empty bands): 10 s on 4 vCPUs (AMD EPYC).", "Together these used 4.5 vCPU-minutes."]}}